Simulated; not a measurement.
{"formula": "C3H10N2O2", "space_group": "Pna2_1", "property": "orbital make-up of the electronic states", "method": {"name": "r²SCAN+rVV10, with Löwdin's projections of the states", "program": "our DFT code", "known_error": "In our tests on 61 crystals, our DFT code and VASP agreed within 0.05 eV on a centre and 1 point on a share nine times in ten, but another choice of orbitals often changes a share by 10 to 60% of itself, and typically moves a centre by 0.1 eV, or by 0.3 for an early metal's d and 0.7 for a metal's p."}, "notes": ["Our DFT code projects the states on free atoms' orbitals, made orthogonal by Löwdin's method, and our own script averages over energy, so counts and shares are approximate.", "A shell's centre is the mean energy of the middle 80% of its filled states, over all its element's atoms, and its marks are the means around their 10% and 90% points. Its count includes its share of the bonds, so a formally empty shell has one too.", "What a shell has below the lowest energy that is counted, as in the 2s bands of N, O and F, is left out, so its count can be short.", "Energies are from the valence-band top, and states are counted down to −12 eV. A shell may have gaps between its marks, so its centre is a mean and needn't be a level. Weight in a distant band can pull a mark far out, and the centre too.", "The shares of the highest filled and the lowest empty state are means over any states that are degenerate with them. Those within 0.3 eV can differ, since a flatter band nearby can outweigh that state.", "The remaining notes are on the crystal's structure and ground state.", "In a crystal of molecules, the gap in r²SCAN+rVV10 was typically 35 to 45% narrower than by G₀W₀ in our tests."], "caution": "Some of these results are doubtful; see the notes after them.", "values": {"filled_shells": {"C 2p": {"electrons_per_atom": 2.6, "centre_eV": -5.11, "lower_mark_eV": -7.5, "upper_mark_eV": -3.7}, "H 1s": {"electrons_per_atom": 0.5, "centre_eV": -5.45, "lower_mark_eV": -8.4, "upper_mark_eV": -3.2}, "O 2p": {"electrons_per_atom": 4.8, "centre_eV": -2.55, "lower_mark_eV": -6.8, "upper_mark_eV": -0.4}, "N 2p": {"electrons_per_atom": 3.7, "centre_eV": -5.6, "lower_mark_eV": -8.6, "upper_mark_eV": -0.2}}, "shares_within_0.3_eV_of_the_valence_band_top_percent": {"N 2p": 56, "O 2p": 29, "H 1s": 8, "C 2p": 5, "the rest": 2}, "shares_within_0.3_eV_of_the_conduction_band_bottom_percent": {"H 1s": 43, "C 2p": 8, "N 2p": 2, "O 2p": 1, "the rest": 46}, "shares_of_the_highest_filled_state_percent": {"N 2p": 58, "O 2p": 27, "H 1s": 9, "C 2p": 5, "the rest": 2}, "shares_of_the_lowest_empty_state_percent": {"H 1s": 45, "C 2p": 7, "N 2p": 2, "the rest": 45}}, "structure": {"cell": {"a": 9.313, "b": 6.766, "c": 9.104}, "sites": [["C", "4a", 0.026, 0.1308, 0], ["C", "4a", 0.1863, 0.6941, 0.1112], ["C", "4a", 0.2397, 0.2245, 0.3522], ["H", "4a", 0.0115, -0.0069, 0.9403], ["H", "4a", 0.0625, 0.6948, 0.3348], ["H", "4a", 0.0644, 0.8482, 0.5744], ["H", "4a", 0.0493, 0.4293, 0.9527], ["H", "4a", 0.1196, 0.2768, 0.8238], ["H", "4a", 0.1253, 0.1222, 0.0626], ["H", "4a", 0.1202, 0.3004, 0.5428], ["H", "4a", 0.1488, 0.7556, 0.8228], ["H", "4a", 0.1713, 0.3273, 0.2918], ["H", "4a", 0.2156, 0.073, 0.3171], ["O", "4a", 0.068, 0.617, 0.0716], ["O", "4a", 0.2194, 0.7212, 0.246], ["N", "4a", 0.0333, 0.2973, 0.8955], ["N", "4a", 0.2185, 0.255, 0.5077]], "relaxed_in": "r²SCAN+rVV10", "starting_structure": "a measured one from the Crystallography Open Database"}, "ground_state": {"method": "r²SCAN+rVV10", "program": "our DFT code", "energy_above_hull_meV_per_atom": 73, "magnetic_order": "none"}, "notes_on_the_results": {"notes": ["The rest of the states lies in shells that aren't named, such as most elements' outer s, or in no orbital, as between the atoms. At the conduction-band bottom it is so large that the named shells are a poor description."]}, "run_times": {"this_property": ["Our DFT code, r²SCAN+rVV10 single point with density of states (68 atoms, 36 k-points, 288-point k-mesh for the density of states): 2.4 min on 16 vCPUs (Intel Xeon)."]}}